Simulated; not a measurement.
{"step": "NH* → H* + N*", "face": "TiN(100)", "about": "Part of a network of reactions for the thermal atomic layer deposition of TiN on itself. The slab was cut from the crystal at rev-vdW-DF2's lattice (a = 4.230 Å), and is 6.4 Å thick, with its lowest 50% of atoms held and N and Ti outermost. In rev-vdW-DF2 it had the lowest surface energy of 6 endings with the film's own formula, of 6 low-index faces that aren't polar, each in its smallest cell. In rev-vdW-DF2's tests of this slab with Cl, CO and an adatom, a finer k-mesh than the energies' moved an energy of adsorption by up to 0.03 eV (1.4%), a wider cell (where the site was the same) by 0.010 eV (0.5%), and more held layers by 0.12 eV (6.2%), where the percentages are of those energies' mean size. Its low work function can bring the program's warning of density in the vacuum, but 7.5 Å more vacuum moved the energies of NH₃, NH₂ and Br by under 0.001 eV (0.1% of their binding). Vibrations are taken on a rigid slab, so by the reduced mass the stretch of a bond to one of its N, other than H's, can be a quarter or more too low.", "method": "Plane-wave PAW DFT in our DFT code. rev-vdW-DF2 made the structures and vibrations, from starts that learned potentials proposed, and r²SCAN+rVV10, optB88-vdW and RPBE are single points on those structures. optB88-vdW is close kin to rev-vdW-DF2, so their agreement shows little, and RPBE has no dispersion, so it binds large fragments too weakly. A star marks what is adsorbed. Each fragment is alone in its cell on a clean face, where a film that grows is crowded and rough. Energies are electronic, with no zero-point energy unless they say so. The slab is Ti48N48, with its lowest 48 atoms held, in a cell of 1.07 nm² by 22.5 Å, with a dipole correction. Its k-mesh is 2×2 shifted for structures and 3×3 for energies, which are extrapolated from a Gaussian smearing of 0.2 eV. Each energy had a search for lower electronic states. rev-vdW-DF2's also tested for a magnet, and the other methods have spin only where it found one. Wavenumbers are with the slab held still, so by the reduced mass the stretch of a bond to one of its atoms is too low, by up to about half where that atom is much the lighter. Reactants and products are each at their lowest found, and apart, from runs that aren't among those timed here. Atoms count as bonded within 1.22 times the sum of their covalent radii plus 0.1 Å, and hollows of different stacking aren't told apart.", "search": "The learned potential PET-MAD began 18 scans and 40 guesses with the bonds half made, and refined the lowest, which it also tried at 24 other places. Another learned potential climbed from 32 copies of the lowest tops. DFT tried 1 of the lowest paths, and a lower one may exist. Moves between sites and conformers are taken to be faster than the step. One calculator jumped between all these structures, which is the likely cause of any warning on its trajectory's energy.", "known_errors": ["Against 15 barriers of small molecules on Ru, Rh, Ir and NiAl, derived from measurements (three are those of functionals that match molecular beams, one of them RPBE), the mean absolute error was 0.41 eV (46% of the mean size) in rev-vdW-DF2, 0.50 (55%) in r²SCAN+rVV10, 0.35 (39%) in optB88-vdW and 0.16 (18%) in RPBE. On average rev-vdW-DF2 put the 7 from the gas 0.56 eV (77%) too low, the 5 splittings on the surface 0.29 eV (31%) too low and the 3 recombinations 0.28 eV (22%) too high. In rev-vdW-DF2, 29 differences between them of over 0.2 eV (0.87 on average) were 58% off, and 86% had the right sign. So rev-vdW-DF2 missed our pass mark (0.2 eV and 25%, with differences under 50% off and 85% right in sign). RPBE met it. Trends between faces are barely tested. No measured case had a halogen, a precursor or a large ligand, or was on Mo or a silicide.", "A random 162 steps were searched again on PET-MAD alone, about three times as hard and from another seed. In rev-vdW-DF2 its top was over 0.1 eV lower (about 14% of a typical barrier) in 24, and that much higher in 11. Only 10 of the lower ones were converged saddles that lead to the products, and those were at most 0.5 eV lower.", "As a test of the program alone, VASP made r²SCAN+rVV10 single points on the same structures for 1099 steps of smaller fragments without spin. Its barriers differed from our DFT code's by a mean 0.004 eV (0.6% of their mean size), and by at most 0.03."], "outcome": "The top is a saddle that was converged on DFT's forces, with a negative curvature along its mode. DFT relaxations from its two sides gave the structures before and after it. Those could stop at 0.05 eV/Å, so either may be a shelf and no true minimum.", "top_above_the_reactants_eV": {"rev-vdW-DF2": 2.23, "r²SCAN+rVV10": 2.49, "optB88-vdW": 2.46, "RPBE": 2.58, "range": "0.35 eV, 14% of their mean size (0.26 eV without RPBE)"}, "reaction_energy_eV": {"rev-vdW-DF2": 1.46, "r²SCAN+rVV10": 1.53, "optB88-vdW": 1.55, "RPBE": 1.73, "range": "0.27 eV, 17% of their mean size (0.09 eV without RPBE)", "signs": "agree"}, "rates": {"about": "By transition-state theory, at kT/h over the highest in free energy of the top and the two sides, with no tunnelling, diffusion or count of equivalent paths. Where two fragments meet, a constant is per site, and is to be multiplied by both coverages. The adsorbate's atoms vibrate harmonically on a rigid slab, with imaginary modes and those under 50 cm⁻¹ raised to that, which understates the entropy of what is loosely bound.", "°C": [200, 300, 400], "forward": {"rev-vdW-DF2_zero_point_change_to_the_top_eV": -0.09, "rev-vdW-DF2_prefactor_over_the_top_at_300_°C_per_s": "2.0e+12", "log10_rate_constant_per_s": {"rev-vdW-DF2": [-10.4, -6.5, -3.7], "r²SCAN+rVV10": [-13.3, -8.8, -5.7], "optB88-vdW": [-12.9, -8.5, -5.4], "RPBE": [-14.2, -9.6, -6.3], "range": [3.8, 3.1, 2.6], "range_without_RPBE": [2.9, 2.3, 2.0]}}, "backward": {"rev-vdW-DF2_zero_point_change_to_the_top_eV": 0.01, "rev-vdW-DF2_prefactor_over_the_top_at_300_°C_per_s": "6.6e+12", "log10_rate_constant_per_s": {"rev-vdW-DF2": [4.5, 6.0, 7.0], "r²SCAN+rVV10": [2.4, 4.2, 5.5], "optB88-vdW": [2.9, 4.7, 5.9], "RPBE": [3.7, 5.3, 6.4], "range": [2.1, 1.8, 1.5], "range_without_RPBE": [2.1, 1.8, 1.5]}}}, "in_rev-vdW-DF2": {"apart": {"NH*": "N to 1 Ti", "H*": "H to 1 Ti", "N*": "N to 1 N and 2 Ti"}, "along_the_path": {"before": {"eV_against_the_top_on_the_structures_mesh": -1.36, "parting_N1–H2_Å": 1.03, "bonded": "N to 1 N and 2 Ti"}, "top": {"eV_against_the_top_on_the_structures_mesh": 0.0, "parting_N1–H2_Å": 1.32, "bonded": "N to 1 N and 2 Ti; H to 1 N and 2 Ti"}, "after": {"eV_against_the_top_on_the_structures_mesh": -0.39, "parting_N1–H2_Å": 2.08, "bonded": "N to 1 N and 2 Ti; H to 1 N"}}, "at_the_top": {"bonds_to_the_slab_Å": {"N1–N(s)": [1.44], "N1–Ti(s)": [2.17, 2.17], "H2–N(s)": [1.3], "H2–Ti(s)": [1.99, 1.99]}, "own_bonds_Å": {"N1–H2": 1.32}, "bader_charge_e": -0.46, "bader_charges_e": {"N1": -0.83, "H2": 0.37}, "work_function_eV": {"clean": 3.17, "with_it": 3.49}, "d_band_centre_of_the_bonded_atoms_when_clean_eV": 0.79, "largest_move_of_a_slab_atom_Å": 0.15, "wavenumbers_cm-1": "1277i 298 467 641 1249 1428", "structure_Å": "N1 0.00 0.00 1.20; H2 -1.06 0.71 0.85; Ti(s) 0.37 1.71 -0.09; Ti(s) -1.43 -1.00 -0.09; N(s) 0.70 -0.47 0.04; N(s) -1.87 1.25 -0.01"}}, "run_times": ["a search for a fragment's poses with the learned potential PET-MAD (98 atoms): 66 s on 16 vCPUs (Intel Xeon).", "a search for a step's saddles with the learned potential PET-MAD (98 atoms): 457 s on 16 vCPUs (Intel Xeon).", "rev-vdW-DF2 search for a saddle and its ends in our DFT code, with the learned potential PET-MAD choosing the steps (98 atoms): 1,075 s on 16 vCPUs (Intel Xeon).", "rev-vdW-DF2 relaxation of a slab in our DFT code (96 atoms): 72 s on 16 vCPUs (Intel Xeon).", "rev-vdW-DF2 single point on a slab in our DFT code, with a search for lower electronic states, 3 runs (96 to 98 atoms): 50 to 442 s each on 16 vCPUs (AMD EPYC, Intel Xeon).", "r²SCAN+rVV10 single point on a slab in our DFT code, with a search for lower electronic states, 2 runs (96 to 98 atoms): 131 to 136 s each on 16 vCPUs (AMD EPYC).", "optB88-vdW single point on a slab in our DFT code, with a search for lower electronic states, 2 runs (96 to 98 atoms): 105 to 177 s each on 16 vCPUs (Intel Xeon).", "RPBE single point on a slab in our DFT code, with a search for lower electronic states, 2 runs (96 to 98 atoms): 35 to 47 s each on 16 vCPUs (AMD EPYC, Intel Xeon).", "searches for saddles and their ends with a learned potential, and not DFT (98 atoms): 11 s on one shared H100.", "rev-vdW-DF2 force constants of an adsorbate by finite differences in our DFT code (98 atoms): 129 s on 16 vCPUs (AMD EPYC)."]}